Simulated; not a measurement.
{"film": "amorphous InGaZnO₄ of low density (4.75 g/cm³)", "defect": "a doubly ionised oxygen vacancy", "series": "Oxygen vacancies in whole cells of amorphous In–Ga–Zn oxides, from film to film", "method": "Plane-wave PAW DFT in our DFT code, at the one k-point (¼, ¼, ¼) and at the film's own fixed lattice. r²SCAN found the structures, with the middle of a smooth cutoff at 330 eV in the searches and then at 540 eV. HSE06, DD-PBE0 and HISS are single points at those structures, at 510 eV. DD-PBE0 has 1/ε∞ = 0.337 of exact exchange, by the film's calculated ε∞, and HISS is a double range-separated hybrid. An even number of electrons was relaxed without spin, and then tested for a lower magnetic state in r²SCAN, but not in the hybrids. \"HSE06, relaxed\" has each structure converged again in HSE06. The search alone was at the k-point (½, ½, ½). A site is named by the metals about its O in the perfect film. A vacancy's site is the O's place that is left over when all O are matched to those by the least movement. The vacancy was relaxed at every O, and again with each near O halfway into it. Further starts came from a learned potential, which relaxed nine hard shakes at every O, and annealed the 16 lowest sites for 16 ps at up to 900 K. The neutral vacancy was relaxed at every O and about the lowest ionised forms, with metals drawn together, but had no anneal of its own, which may raise the level. A neutral form counts only if it keeps its electrons, though one that gives them to the conduction band may lie lower. A minimum or a hop wasn't kept if its atoms that move over 0.5 Å (16 or more, for a neutral form) form a chain across the cell, and so join their own images. A glass can relax for good when it's disturbed. So at low or limiting minima the defect was undone and the film relaxed, and any gain of over 0.05 eV was added back there, and at each minimum that is nearer to that film than to the first. That test can miss a gain, so a low site may still owe some of its depth to one. It can also find a gain that a form hadn't taken, which puts that form too high. A vacancy's O was put back in its own place and in other holes, 24 of them for the lowest sites. Hops between those minima were then tried in rounds, the likeliest to carry the flow first, by nudged elastic bands, and each saddle was converged and relaxed down both sides. It gets the lesser of their gains, and lies no lower than either. A converged elastic band also joins its own ends, at its top, and a low one that failed to was run longer, with twice the images. A band can step over a narrow saddle or a gain, or pass through a minimum or a hop that spans the cell, and so may join its ends too low. A minimum's chain across the cell was counted from the first film. But once the search had ended, up to two refused minima of charge +2 were tested further, if they lay over 0.05 eV under the lowest and had no chain as counted from a film that had relaxed for good. Each was kept if it stayed that low after more tests for a gain, and also after allowing for its change against plain vacancies in a cell four times as large. A gain that those tests found was also added back at any kept minimum that is nearer to its film than to every earlier one. The long-range barrier is the top of the lowest way that was found from a site to its own periodic image, over the cell's lowest site, without the zero-point energy. The diffusivity D is that of one defect in equilibrium on the whole periodic network, as the mean of three axes. The search aims at the lowest way in any direction, so D is often that of one channel, which repeats from cell to cell. Rates are from harmonic transition-state theory with quantum modes and no thermal expansion, times Skodje and Truhlar's tunnelling factor for a parabolic barrier. A prefactor is one saddle's rate divided by exp(−barrier/kT), so it includes the zero-point energy, which the barrier leaves out. Every method's rate has r²SCAN's prefactor, in which any other mode within 15 cm⁻¹ of zero counts as 15. The modes are the whole cell's, at the search's settings. A site's share of the time includes its vibrations' free energy, and a rate from the lowest site counts only for that site's share. Only the sites and saddles that matter most were converged at 540 eV, and have their own hybrids and modes. The rest keep the search's energies, moved as those moved on average, though a hybrid can reorder them by a few tenths of an eV. A linear fit of ours, of the hybrids' energies to interatomic distances, then picked any further minima of charge +2 that a hybrid might put under the lowest, and up to three of those were converged too. One was passed over if it lay in another relaxed film, or if its own or a neighbour's undoing showed a gain in r²SCAN, or by that fit one of over half its depth in a hybrid. No value is the fit's. It also picked saddles to converge, where their assumed heights made a hybrid's way across seem too low or too high. A step's free energy is never taken as lower than that of either end. Where unconverged minima more than halved D in that way, the weightiest were converged too. A missed hop would make D too low, and a missed deeper site too high. A real film also has rarer and deeper sites than one cell, and other defects that trap, so fewer defects should move more slowly there. A formation energy has the Fermi level at the same method's conduction edge, with the atoms at rest, counts O from ½O₂ and H from ½H₂, and has Kumagai and Oba's correction for a charge's images, as the mean over the cell's converged structures at that charge. The level is the Fermi level at which the lowest forms that were found at the two charges tie, wherever they lie in the cell. It's counted from that edge, so one in the gap is negative. D is the vacancy's, as the net flow of O that it carries, and not a tracer's. D at the edge is for the Fermi level at the conduction edge, if the ionised vacancy freely becomes the cell's lowest neutral one, which is assumed not to move. That one's hops would raise it, and a lower neutral form would lower it. It leaves out the charge +1, and the change in vibrations between those two. In, Ga and Zn count as bonded to O within 2.65, 2.35 and 2.5 Å, and to H within 2.45, 2.2 and 2.25. A bond to O is broken or made if it passes that by 0.15 Å on both sides. Each quantity is over those cells that have it. Without the gains that were added back, r²SCAN's mean barrier in the search would be 1.76 eV and not 1.50.", "film's_making": "The film is modelled by 8 cubic, periodic and stoichiometric cells of 168 atoms, with no surface and no hydrogen of their own. A learned potential cooled each from a melt, at 10 K/ps from 1,900 to 700 K, in a swollen box that it then released, which left it less dense, with wider voids. r²SCAN relaxed the cells to zero pressure, though a cube keeps a shear stress of about 1 GPa, and aged them: it put a vacancy (neutral, and +2) or a proton at each O, or a hydride beside each metal atom, relaxed, undid that and relaxed again, and kept any form that was over 0.04 eV lower with no O–O or metal–metal bond. A wider search can still find lower ones. A sputtered or ALD film isn't made so, and its structure may differ.", "known_errors": {"sites": "In six cells of different compositions, r²SCAN's search for the ionised vacancy went on with more starts at every O, about 65% more hops and a longer anneal at 1,000 K, which lowered the lowest site in two, by 0.05 and 0.15 eV (2 and 10% of the long-range barrier). None of those cells was of lowered density. A minimum that is nearer to several relaxed films than to the first takes the greatest of their gains, which may be too much. At the search's own sites every method takes r²SCAN's gain, which the lowest has in about a third of the cells. Some of a site's depth in a hybrid may be a gain of the film's that r²SCAN lacks. The remaining tests were of defects at single sites in such films. Forms in five compositions were relaxed again in cells eight times as large, in r²SCAN at the lower cutoff and with no new search. Some bare vacancies then gave their electrons to the band, and fell by 0.4 to 1.5 eV (30% of r²SCAN's gap or more), so the small cell can hold forms that a film wouldn't. They were all three neutral ones whose filled level lay within 0.3 eV of the conduction edge, three of 13 from there to 0.7, and seven of nine at +1 within 0.6, but none of 13 deeper forms. With electrons kept at the defect, 39 levels moved by 0.05 eV (root mean square; 4% of that gap), and 81 formation energies by 0.06, but 20 others, in which more than five atoms move over 0.5 Å, by 0.18 (15%). At the same structures, 16 r²SCAN levels differed in VASP by 0.04 eV, and 40 formation energies by 0.07 (root mean squares; 3 and 5% of the gap). From each method's conduction edge, 29 levels lay on average 0.57 eV higher in r²SCAN than in the RPA with G₀W₀'s edge, and 0.40 higher in HSE06 (19 and 14% of G₀W₀'s gap). DD-PBE0's and HISS's differed from the RPA's by 2 and 5% of it (root mean squares), though their gaps are 17% wider.", "diffusion": "An ionised vacancy's change fills much of so small a cell, so one cell's figures are rough. In six cells of different compositions, r²SCAN's search went on with more starts at every O, about 65% more hops and a longer anneal at 1,000 K. That found a lower way across in three, by 0.10 to 0.32 eV, and moved the barrier by 0.13 eV (root mean square; 9%) and D at 300 °C by 0.9 of a decade. In 12 cells the lowest site and the two weightiest saddles were converged again in a cell eight times as large, in r²SCAN at the lower cutoff and with no new search. The heights of 19 saddles moved by 0.27 eV (root mean square; 19% of the mean barrier), and by up to 0.8, while 5 didn't converge. None of those cells was of lowered density. A minimum that is nearer to several relaxed films than to the first takes the greatest of their gains, which may be too much. At the search's own sites every method takes r²SCAN's gain, which the lowest has in about a third of the cells. Some of a site's depth in a hybrid may be a gain of the film's that r²SCAN lacks. The remaining tests were of single hops in such films. At the full cutoff and with opposite finite differences, 12 hops' r²SCAN prefactors moved by 0.08 of a decade (root mean square; 20%), but the harmonic approximation itself wasn't tested. At the same structures, 31 r²SCAN barriers differed in VASP by 0.05 eV (root mean square; 6%). Against the RPA at the same structures, 36 barriers of defects with H were on average 12% lower in r²SCAN, and 7 to 8% in HSE06 and DD-PBE0, while HISS's scattered by 12%. For 24 of bare vacancies, the root mean square difference was 5% in HSE06 and DD-PBE0, 10% in r²SCAN and 14% in HISS."}, "lab_check": {"sites": "We found no measured thermodynamic level or formation energy of this defect in an amorphous film, so those and their trends with composition are unchecked. In crystalline ZnO, each method makes the vacancy deep, with no stable +1 charge, as is observed. Its filled level's depth there was 32% (1.0 eV) less than its absorption peak's energy in HSE06, which misses our bar of 0.8 eV, and 9 to 11% less in DD-PBE0 and HISS. With no bar set, 53 neutral vacancies' filled levels in amorphous InGaZnO₄ were compared with the mean optical depths of states in two sorts of transistor, which were put down to vacancies only by comparison with DFT. On average HSE06's were 17 and 31% too shallow, DD-PBE0's 36 and 13% too deep, and HISS's within 15%. HSE06's gap of amorphous InGaZnO₄ is 21% under measured ones, and DD-PBE0's and HISS's are 8 to 9% over.", "diffusion": "We found no measured barrier or rate that is known to be this defect's, so these values are unchecked. Models of films' anneals and transistors' drift that were built on like calculations have missed their tests against measurements."}, "density_g/cm³": 4.75, "cells": 8, "the level (+2/0) between a cell's lowest forms, from the conduction edge, in eV": {"cells": 8, "mean": {"r²SCAN": 0.0, "HSE06": -0.21, "DD-PBE0": -0.79, "HISS": -0.45, "HSE06, relaxed": -0.24}, "standard_deviation": {"r²SCAN": 0.04, "HSE06": 0.05, "DD-PBE0": 0.08, "HISS": 0.1, "HSE06, relaxed": 0.05}, "least": {"r²SCAN": -0.06, "HSE06": -0.27, "DD-PBE0": -0.93, "HISS": -0.61, "HSE06, relaxed": -0.31}, "most": {"r²SCAN": 0.04, "HSE06": -0.14, "DD-PBE0": -0.69, "HISS": -0.3, "HSE06, relaxed": -0.18}}, "a cell's lowest formation energy at charge +2, with the Fermi level at the conduction edge, in eV": {"cells": 8, "mean": {"r²SCAN": 2.59, "HSE06": 2.81, "DD-PBE0": 4.11, "HISS": 3.65, "HSE06, relaxed": 2.87}, "standard_deviation": {"r²SCAN": 0.13, "HSE06": 0.13, "DD-PBE0": 0.14, "HISS": 0.15, "HSE06, relaxed": 0.14}, "least": {"r²SCAN": 2.43, "HSE06": 2.66, "DD-PBE0": 3.92, "HISS": 3.39, "HSE06, relaxed": 2.69}, "most": {"r²SCAN": 2.87, "HSE06": 2.99, "DD-PBE0": 4.3, "HSE06, relaxed": 3.07}}, "a cell's lowest formation energy at charge 0, with the Fermi level at the conduction edge, in eV": {"cells": 8, "mean": {"r²SCAN": 2.59, "HSE06": 2.39, "DD-PBE0": 2.53, "HISS": 2.74, "HSE06, relaxed": 2.38}, "standard_deviation": {"r²SCAN": 0.1, "HSE06": 0.11, "DD-PBE0": 0.11, "HISS": 0.11, "HSE06, relaxed": 0.11}, "least": {"r²SCAN": 2.44, "HSE06": 2.22, "DD-PBE0": 2.37, "HISS": 2.59, "HSE06, relaxed": 2.21}, "most": {"r²SCAN": 2.74, "HSE06": 2.59, "DD-PBE0": 2.71, "HISS": 2.88, "HSE06, relaxed": 2.58}}, "the long-range barrier at charge +2, in eV": {"cells": 8, "mean": {"r²SCAN": 1.5, "HSE06": 1.6, "DD-PBE0": 1.67, "HISS": 1.74, "HSE06, relaxed": 1.6}, "standard_deviation": {"r²SCAN": 0.2, "HSE06": 0.16, "DD-PBE0": 0.2, "HISS": 0.22, "HSE06, relaxed": 0.16}, "least": {"r²SCAN": 1.26, "HSE06": 1.37, "HISS": 1.52, "HSE06, relaxed": 1.37}, "most": {"r²SCAN": 1.88, "HSE06": 1.84, "DD-PBE0": 2.02, "HISS": 2.12, "HSE06, relaxed": 1.84}}, "D's activation energy from 100 to 400 °C, in eV": {"cells": 8, "mean": {"HSE06": 1.59, "DD-PBE0": 1.67, "HISS": 1.71, "HSE06, relaxed": 1.58}, "standard_deviation": {"r²SCAN": 0.24, "HSE06": 0.16, "DD-PBE0": 0.21, "HISS": 0.23, "HSE06, relaxed": 0.16}, "least": {"r²SCAN": 1.21, "HSE06": 1.36, "HISS": 1.47, "HSE06, relaxed": 1.35}, "most": {"r²SCAN": 1.92, "HSE06": 1.81, "DD-PBE0": 1.98, "HISS": 2.1, "HSE06, relaxed": 1.81}}, "the formation energy at charge +2 at the top of the lowest way of hops across a cell, with the Fermi level at the conduction edge, in eV": {"cells": 8, "mean": {"r²SCAN": 4.09, "HSE06": 4.41, "DD-PBE0": 5.78, "HISS": 5.39, "HSE06, relaxed": 4.47}, "standard_deviation": {"r²SCAN": 0.19, "HSE06": 0.19, "DD-PBE0": 0.2, "HISS": 0.19, "HSE06, relaxed": 0.18}, "least": {"r²SCAN": 3.87, "HSE06": 4.21, "DD-PBE0": 5.56, "HISS": 5.12, "HSE06, relaxed": 4.26}, "most": {"r²SCAN": 4.47, "HSE06": 4.78, "DD-PBE0": 6.18, "HISS": 5.75, "HSE06, relaxed": 4.83}}, "log10 of D, in cm²/s, at 100 °C": {"cells": 8, "mean": {"r²SCAN": -21.5, "HSE06": -22.7, "DD-PBE0": -23.9, "HISS": -24.7, "HSE06, relaxed": -22.7}, "standard_deviation": {"r²SCAN": 2.9, "HSE06": 1.9, "DD-PBE0": 2.2, "HISS": 2.7, "HSE06, relaxed": 1.8}}, "log10 of D, in cm²/s, at 200 °C": {"cells": 8, "mean": {"r²SCAN": -17.2, "HSE06": -18.2, "HISS": -19.8, "HSE06, relaxed": -18.1}, "standard_deviation": {"r²SCAN": 2.2, "HSE06": 1.5, "DD-PBE0": 1.7, "HISS": 2.0, "HSE06, relaxed": 1.5}}, "log10 of D, in cm²/s, at 300 °C": {"cells": 8, "mean": {"r²SCAN": -14.5, "HSE06": -15.2, "DD-PBE0": -16.0, "HSE06, relaxed": -15.2}, "standard_deviation": {"r²SCAN": 1.8, "HSE06": 1.3, "DD-PBE0": 1.4, "HISS": 1.7, "HSE06, relaxed": 1.3}}, "log10 of D, in cm²/s, at 400 °C": {"cells": 8, "mean": {"r²SCAN": -12.6, "HSE06": -13.2, "DD-PBE0": -13.8, "HISS": -14.4, "HSE06, relaxed": -13.1}, "standard_deviation": {"r²SCAN": 1.5, "HSE06": 1.2, "DD-PBE0": 1.2, "HISS": 1.4, "HSE06, relaxed": 1.2}}, "log10 of D at the edge, in cm²/s, at 100 °C": {"cells": 8, "mean": {"r²SCAN": -21.9, "HSE06": -28.0, "DD-PBE0": -45.1, "HISS": -36.5, "HSE06, relaxed": -28.9}, "standard_deviation": {"r²SCAN": 2.7, "HSE06": 2.4, "DD-PBE0": 2.7, "HISS": 3.0, "HSE06, relaxed": 2.3}}, "log10 of D at the edge, in cm²/s, at 200 °C": {"cells": 8, "mean": {"r²SCAN": -17.6, "HSE06": -22.3, "DD-PBE0": -35.7, "HISS": -29.0, "HSE06, relaxed": -23.0}, "standard_deviation": {"r²SCAN": 2.2, "HSE06": 2.0, "DD-PBE0": 2.2, "HISS": 2.4, "HSE06, relaxed": 1.9}}, "log10 of D at the edge, in cm²/s, at 300 °C": {"cells": 8, "standard_deviation": {"r²SCAN": 1.8, "HSE06": 1.7, "DD-PBE0": 1.8, "HISS": 2.1, "HSE06, relaxed": 1.7}}, "log10 of D at the edge, in cm²/s, at 400 °C": {"cells": 8, "mean": {"r²SCAN": -12.8, "HSE06": -15.9, "DD-PBE0": -25.4, "HISS": -20.6, "HSE06, relaxed": -16.4}, "standard_deviation": {"r²SCAN": 1.5, "HSE06": 1.5, "DD-PBE0": 1.6, "HISS": 1.8, "HSE06, relaxed": 1.5}}, "r²SCAN's_energy_at_charge_+2_after_a_plain_relaxation,_over_its_cell's_mean,_by_the_metals_about_the_O_eV": {"In2Zn2": "-0.39, with a standard deviation of 0.59 over 32 sites", "InZn3": "-0.29, with a standard deviation of 0.65 over 17 sites", "InZn2": "-0.25, with a standard deviation of 0.70 over 32 sites", "In3": "-0.25, with a standard deviation of 0.70 over 32 sites", "In2Zn": "-0.16, with a standard deviation of 0.74 over 52 sites", "GaZn2": "-0.12, with a standard deviation of 0.66 over 43 sites", "InGa2Zn": "-0.01, with a standard deviation of 0.49 over 11 sites", "InGaZn2": "0.01, with a standard deviation of 0.70 over 37 sites", "In2GaZn": "0.02, with a standard deviation of 0.71 over 47 sites", "In3Ga": "0.02, with a standard deviation of 0.93 over 10 sites", "In3Zn": "0.07, with a standard deviation of 0.74 over 18 sites", "InGaZn": "0.07, with a standard deviation of 0.71 over 137 sites", "In2Ga": "0.09, with a standard deviation of 0.65 over 88 sites", "GaZn3": "0.10, with a standard deviation of 1.05 over 10 sites", "InGa2": "0.13, with a standard deviation of 0.68 over 79 sites", "Ga3": "0.19, with a standard deviation of 0.86 over 12 sites", "Ga2Zn": "0.19, with a standard deviation of 0.93 over 80 sites"}}